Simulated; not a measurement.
{"series": "The residual resistivity of Al3Sc (L12) with W on sites of Al", "what_changes": "their number", "about": "These values are gathered from the members' own records, and the series may have further members that aren't given here. A pair of members is compared in the methods that have both. The methods disagree on it if two put it in opposite orders, each by more than any stated margin, and it's otherwise too close to tell if one is within that margin. Signs are counted likewise. A percentage is null where the mean size is within the margin. Agreement between methods doesn't show that they're right.", "quantities": [{"quantity": "the residual resistivity, in µΩ·cm", "methods_and_checks": ["The Kubo–Greenwood formula on plane-wave DFT in VASP, with our own extrapolation from an added scattering rate η to none, in three random supercells of about 200 sites, with their atoms at rest after relaxations by a learned potential and then PBEsol. The cells' scatter leaves a value unsure by several per cent or more, in all the methods alike, so close members' order is unsure. We didn't calculate whether a crystal would hold so much disorder. We compared about 680 of our results with about 3 defects for each 100 sites, in PBEsol, with the dilute limit by another method and program, which they needn't match exactly. In hosts with ample carriers, about 530 defects with no spin gave a median of 0.99 times that limit, with four fifths between 0.78 and 1.22 times, and all between 0.3 and 2.5. Another 70 weak scatterers, whose limit is under 5 µΩ·cm, gave 0.8 to 2.3 times, and 34 that were run with spin 0.2 to 1.9. In semimetals and other hosts with few carriers, 46 gave 0.1 to 3.3 times. That leaves out the cases that we call unresolved and ten whose guests lay in another place, and no larger amount was compared. The functionals share these errors, so their spread is no bound on them. This method narrowly passed its lab check on crystals. r²SCAN (or PBEsol, for three with moments) was off by a factor of 1.32 on average, where our limit for passing is 1.35, against the measured residual resistivities of 21 crystals with 2 to 26% of vacancies or solutes. It gave 0.6 to 1.3 times the measured value, but 3.5 times for one nitride whose perfect crystal is unstable. It put in the right order all ten pairs that differ only in amount, and whose measured values differ by over 20%. None had interstitials or exchanged atoms, and none was of NiAl, TiN, Ru, Mo, Rh or Ir."], "members": [{"member": "2.9 for each 100 of all its sites, which is 4% of its Al sites", "r²SCAN": 61.1, "PBEsol": 63.8, "LDA": 64.6}, {"member": "5.8 for each 100 of all its sites, which is 8% of its Al sites", "r²SCAN": 122.0, "PBEsol": 124.0, "LDA": 125.0}, {"member": "12.0 for each 100 of all its sites, which is 16% of its Al sites", "r²SCAN": 167.0, "PBEsol": 163.0, "LDA": 162.0}], "agreement": {"margin": 2.0, "all methods": {"on_each_member's_sign": {"agree": 3, "disagree": 0}, "on_each_pair's_order": {"agree": 3, "disagree": 0}}, "PBEsol against r²SCAN": {"on_each_member's_sign": {"agree": 3, "disagree": 0}, "on_each_pair's_order": {"agree": 3, "disagree": 0}, "mean_difference": 0.233, "mean_absolute_difference_as_percent_of_the_mean_size": 2.5, "mean_absolute_difference_in_changes_between_members_as_percent_of_their_mean_size": 6.3}, "LDA against r²SCAN": {"on_each_member's_sign": {"agree": 3, "disagree": 0}, "on_each_pair's_order": {"agree": 3, "disagree": 0}, "mean_difference": 0.5, "mean_absolute_difference_as_percent_of_the_mean_size": 3.3, "mean_absolute_difference_in_changes_between_members_as_percent_of_their_mean_size": 8.0}}}]}